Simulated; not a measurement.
{"material": "amorphous SiO₂/largely crystalline HfO₂ with an oxide layer of Mo, at 3.6×10¹⁴ cations/cm²", "family": "thinner and thicker dipole layers between amorphous silica and largely crystalline hafnia", "design": {"dopant": "Mo", "codopant": null, "share": 50, "cations": 4}, "added_cations_1e14_per_cm2": {"Mo": 3.63}, "method": "Learned potentials made this structure. NEP89 quenched the two films, and PET-MAD relaxed them, and then, with every mass set to 25 u, melted the middle of the stack at 5000 K, held it at 3200 K for 4.5 ps, cooled it to 1400 K in 9 ps and then to 100 K, and relaxed it. r²SCAN at 500 eV (PAW, Γ point, dipole correction) then relaxed it for up to 12 steps, towards 0.12 eV/Å. Atoms tagged 0 stayed where the potentials put them, and those tagged 2 moved as one body. The undoped stacks' and crystalline oxides' values were calculated beforehand in the DFT code, with the same PAW files. A threshold shift is the vacuum step of a blank, which is the same stack with a layer of HfO₂, less this stack's. The blank's layer has as many cations as this one. What HSE06 adds to the blank is taken from a blank with eight. No cell was tested for whether bonds still join the silica to the hafnia.", "check_against_measurements": "At this dose the method failed its check. With La, Al and Y, mean shifts from the blank were 0.165 V off, where predicting no shift gives 0.166, though the three came out in the measured order. From the stack with no layer, which wasn't the check's zero, they were 0.05 V off. The measured values were interpolated or scaled from other doses, and the other elements and quantities are unchecked at this one. No measured shift was compared for Mo.", "limits": "There is no silicon channel, gate metal or fixed charge, and the layer was put at the interface by hand. The potentials have no explicit long-range electrostatics. PET-MAD's energies favour large dipoles more than r²SCAN's do, so it probably exaggerates differences between layers. The slab's free faces can set its gap. The melt's height is fixed by an assumed volume for each oxide, which the added thickness mostly repeats.", "note": "This is one small glass. Its step scatters from glass to glass by 0.6 to 1.2 V, depending on the layer, so only the mean of many is a prediction. A state's shares are as the DFT code divides it among the atoms, and another division would give other shares.", "zero_of_the_shifts": "The blank only adds HfO₂ to HfO₂, which should shift nothing, yet its vacuum step lies 0.21 ± 0.05 V from that of the stack with no layer, for an unknown cause. So the zero of these shifts is unsure by about that much, and those from the blank were mostly more negative than the measured ones. This layer's mean shift is negative from the blank and positive from the stack with no layer, so the calculation doesn't show which way it moves a threshold.", "r2SCAN": {"vacuum_step_hafnia_less_silica_eV": -2.047, "slab_gap_eV": 1.992, "highest_filled_state_shares": {"Si": 0.02, "O": 0.95, "Hf": 0.02, "Mo": 0.01}, "lowest_empty_state_shares": {"Si": 0.0, "O": 0.41, "Hf": 0.04, "Mo": 0.55}, "threshold_shift_V": -0.117, "largest_force_left_eV_per_angstrom": 0.77, "dopants": {"Mo": {"effective_coordination_number": 4.26, "oxygen_bond_angstrom": 1.82, "share_of_its_oxygens_on_Si": 0.15, "share_of_its_oxygens_on_Hf": 0.8}}, "Si_O_Si_bridges": 45, "oxygens_on_one_Si": 6, "O_O_bonds": 0}, "structure_from_the_learned_potentials": {"cell_angstrom": [10.5, 10.5, 29.0], "elements": "Si Si O O Si O Si O O O O O Si O O O Si O O O O Si O O Si O O O O O Si O O O O O O Si O O Si O O O Si O O O O O O Si O Si O O O Si O Si Si O Si Si Si Si Si O Si O Si O O O O Hf O Hf O O Hf O O Hf Hf Hf O Hf Hf O Hf O O O O O O O O Hf Hf O O O Hf Hf O Hf O O O O O Hf O O Hf Hf O O O Hf O O O O O Hf O O O Hf Hf O O O O Hf Hf Hf O O O O O Mo O O O O O O O Mo O O O O Mo Mo", "tags": "1110110010101001010011110011100110001110111001110010000001111010000001102221222211111211211112222121222122122211211222111121112111222122112121211111111111111111", "positions_angstrom": [[8.999, 6.542, 13.602], [9.776, 4.402, 11.812], [9.35, 7.534, 10.267], [8.092, 8.083, 7.963], [0.18, 2.749, 9.337], [8.648, 7.895, 12.758], [3.524, 4.917, 7.989], [3.116, 3.634, 7.044], [3.81, 0.672, 12.985], [4.098, 6.416, 5.497], [4.166, 2.82, 11.464], [0.769, 2.7, 6.068], [2.572, 10.233, 12.524], [2.774, 8.664, 6.467], [2.64, 6.227, 7.63], [7.57, 1.542, 9.994], [5.498, 5.743, 6.129], [0.086, 4.01, 10.405], [1.29, 6.825, 5.541], [4.812, 10.078, 6.061], [3.958, 7.693, 10.046], [4.696, 3.438, 10.082], [10.113, 5.76, 12.685], [5.351, 9.497, 10.513], [6.309, 0.128, 6.255], [5.06, 5.32, 7.636], [5.75, 7.608, 15.142], [5.015, 7.882, 12.603], [3.512, 4.381, 9.505], [6.863, 2.955, 7.698], [2.055, 2.389, 7.024], [5.081, 2.107, 9.236], [2.706, 8.939, 13.485], [10.346, 6.828, 7.882], [1.585, 2.335, 8.582], [8.13, 5.674, 8.976], [1.224, 0.69, 12.589], [7.578, 0.7, 11.397], [6.283, 1.202, 12.233], [6.619, 6.899, 6.073], [10.413, 0.608, 11.632], [10.439, 1.421, 10.239], [6.516, 6.836, 10.7], [3.594, 10.123, 8.496], [2.75, 7.057, 6.236], [8.225, 4.693, 11.374], [6.029, 4.327, 10.199], [10.345, 9.516, 11.376], [6.418, 1.572, 5.496], [9.166, 7.465, 5.641], [8.935, 0.996, 12.3], [3.431, 10.082, 6.89], [10.021, 4.987, 6.131], [7.791, 7.989, 6.356], [2.642, 0.963, 6.526], [6.151, 4.342, 5.522], [6.517, 0.387, 7.84], [5.32, 7.886, 11.029], [2.72, 9.919, 10.931], [3.824, 9.352, 9.898], [4.81, 1.816, 12.532], [9.66, 3.036, 8.051], [7.222, 5.396, 10.315], [9.029, 7.041, 8.802], [10.364, 6.546, 6.271], [6.956, 3.012, 6.065], [6.589, 1.735, 8.726], [8.534, 3.008, 5.669], [9.867, 3.431, 6.476], [10.025, 3.235, 12.887], [9.006, 8.627, 11.39], [7.341, 9.453, 5.803], [6.061, 7.511, 23.498], [8.454, 9.26, 21.491], [3.254, 0.51, 23.445], [4.251, 4.225, 17.862], [5.732, 2.261, 21.687], [9.87, 0.507, 21.976], [6.061, 0.511, 23.498], [3.204, 9.262, 21.488], [7.403, 6.676, 15.792], [7.658, 2.847, 14.539], [10.492, 3.706, 19.61], [1.275, 2.119, 19.614], [9.639, 2.477, 14.696], [7.205, 9.26, 23.075], [2.964, 5.639, 17.739], [7.0, 2.072, 19.455], [4.619, 7.511, 21.971], [3.153, 0.686, 16.469], [1.14, 9.256, 19.601], [5.372, 0.489, 19.996], [2.836, 2.674, 18.38], [5.732, 5.76, 21.686], [3.203, 2.262, 21.489], [0.812, 0.507, 23.501], [3.203, 5.764, 21.489], [3.12, 3.452, 16.027], [8.502, 4.012, 23.45], [6.481, 5.776, 19.494], [1.957, 5.758, 23.076], [6.061, 4.012, 23.5], [0.482, 9.259, 21.688], [10.387, 0.585, 19.854], [7.206, 5.76, 23.076], [1.956, 2.258, 23.076], [9.292, 7.052, 15.113], [7.206, 2.26, 23.076], [0.811, 4.009, 23.504], [3.252, 4.011, 23.444], [5.044, 9.351, 18.034], [2.438, 8.055, 18.965], [8.453, 2.262, 21.492], [3.858, 7.399, 17.826], [10.389, 9.16, 17.931], [3.253, 7.511, 23.447], [9.869, 7.508, 21.976], [4.62, 4.012, 21.972], [7.566, 4.043, 19.467], [8.459, 2.28, 18.027], [5.75, 4.052, 16.313], [9.282, 4.178, 18.027], [0.481, 5.759, 21.689], [7.622, 5.736, 14.023], [5.489, 6.06, 17.778], [10.138, 7.765, 19.915], [0.481, 2.259, 21.691], [4.191, 0.67, 18.304], [4.911, 4.362, 19.785], [2.474, 0.343, 19.345], [0.813, 7.508, 23.501], [1.958, 9.257, 23.075], [9.869, 4.008, 21.977], [3.386, 8.116, 16.003], [8.502, 7.511, 23.451], [8.502, 0.509, 23.449], [5.116, 7.488, 19.885], [6.356, 9.155, 19.566], [4.621, 0.512, 21.973], [9.32, 0.459, 17.598], [5.731, 9.262, 21.685], [8.182, 8.306, 17.005], [8.453, 5.763, 21.491], [5.854, 1.144, 15.899], [7.667, 7.542, 19.4], [4.06, 7.745, 14.314], [1.148, 1.892, 14.95], [5.456, 2.256, 18.239], [7.682, 0.094, 18.877], [3.514, 6.181, 14.127], [7.763, 9.622, 11.059], [9.873, 3.738, 16.179], [0.628, 1.68, 17.642], [9.285, 7.503, 18.228], [9.212, 0.778, 15.714], [4.929, 2.839, 13.806], [10.355, 6.175, 17.852], [8.004, 5.778, 17.625], [2.09, 2.094, 16.4], [6.051, 2.69, 15.215]]}, "structure_after_r2SCAN": {"cell_angstrom": [10.5, 10.5, 29.0], "elements": "Si Si O O Si O Si O O O O O Si O O O Si O O O O Si O O Si O O O O O Si O O O O O O Si O O Si O O O Si O O O O O O Si O Si O O O Si O Si Si O Si Si Si Si Si O Si O Si O O O O Hf O Hf O O Hf O O Hf Hf Hf O Hf Hf O Hf O O O O O O O O Hf Hf O O O Hf Hf O Hf O O O O O Hf O O Hf Hf O O O Hf O O O O O Hf O O O Hf Hf O O O O Hf Hf Hf O O O O O Mo O O O O O O O Mo O O O O Mo Mo", "tags": "1110110010101001010011110011100110001110111001110010000001111010000001102221222211111211211112222121222122122211211222111121112111222122112121211111111111111111", "positions_angstrom": [[9.138, 6.641, 13.562], [9.821, 4.489, 11.751], [9.431, 7.588, 10.228], [8.092, 8.083, 7.963], [0.192, 2.78, 9.33], [8.711, 7.937, 12.685], [3.524, 4.917, 7.989], [3.116, 3.634, 7.044], [3.864, 1.086, 13.267], [4.098, 6.416, 5.497], [4.271, 2.928, 11.524], [0.769, 2.7, 6.068], [2.743, 10.562, 12.632], [2.774, 8.664, 6.467], [2.64, 6.227, 7.63], [7.6, 1.584, 9.975], [5.498, 5.743, 6.129], [0.096, 4.088, 10.339], [1.29, 6.825, 5.541], [4.812, 10.078, 6.061], [3.882, 7.881, 10.287], [4.725, 3.465, 10.085], [10.228, 5.817, 12.642], [5.505, 9.553, 10.356], [6.309, 0.128, 6.255], [5.06, 5.32, 7.636], [6.091, 7.8, 15.161], [5.307, 8.132, 12.623], [3.526, 4.389, 9.51], [6.863, 2.955, 7.698], [2.055, 2.389, 7.024], [5.087, 2.112, 9.264], [2.979, 9.2, 13.468], [10.346, 6.828, 7.882], [1.585, 2.335, 8.582], [8.13, 5.674, 8.976], [1.267, 0.817, 12.706], [7.644, 0.727, 11.366], [6.307, 1.147, 12.194], [6.619, 6.899, 6.073], [10.472, 0.688, 11.699], [10.504, 1.5, 10.302], [6.485, 6.864, 10.654], [3.594, 10.123, 8.496], [2.75, 7.057, 6.236], [8.253, 4.796, 11.392], [6.07, 4.335, 10.184], [10.466, 9.59, 11.403], [6.418, 1.572, 5.496], [9.166, 7.465, 5.641], [8.967, 1.034, 12.287], [3.431, 10.082, 6.89], [10.021, 4.987, 6.131], [7.791, 7.989, 6.356], [2.642, 0.963, 6.526], [6.151, 4.342, 5.522], [6.517, 0.387, 7.84], [5.397, 8.012, 11.014], [3.022, 10.362, 11.034], [3.904, 9.524, 9.959], [5.001, 2.008, 12.607], [9.66, 3.036, 8.051], [7.223, 5.432, 10.313], [9.029, 7.041, 8.802], [10.364, 6.546, 6.271], [6.956, 3.012, 6.065], [6.589, 1.735, 8.726], [8.534, 3.008, 5.669], [9.867, 3.431, 6.476], [10.077, 3.304, 12.81], [9.125, 8.695, 11.351], [7.341, 9.453, 5.803], [6.836, 8.207, 23.41], [9.228, 9.956, 21.403], [4.028, 1.206, 23.358], [5.059, 4.919, 17.769], [6.506, 2.957, 21.599], [10.645, 1.203, 21.888], [6.835, 1.208, 23.41], [3.978, 9.958, 21.401], [7.694, 6.803, 15.843], [8.022, 2.897, 14.775], [11.231, 4.426, 19.626], [2.056, 2.841, 19.552], [10.133, 3.048, 14.782], [7.979, 9.956, 22.988], [3.74, 6.298, 17.554], [7.665, 2.757, 19.47], [5.394, 8.207, 21.884], [3.435, 1.284, 16.443], [1.854, 9.902, 19.479], [6.004, 1.163, 19.863], [3.526, 3.474, 18.258], [6.506, 6.456, 21.598], [3.978, 2.958, 21.401], [1.586, 1.204, 23.414], [3.978, 6.46, 21.401], [4.267, 3.864, 15.969], [9.276, 4.708, 23.362], [7.26, 6.474, 19.482], [2.731, 6.454, 22.988], [6.835, 4.708, 23.412], [1.256, 9.956, 21.6], [11.144, 1.286, 19.743], [7.98, 6.456, 22.989], [2.731, 2.955, 22.988], [9.499, 7.227, 15.026], [7.98, 2.956, 22.989], [1.586, 4.705, 23.416], [4.026, 4.707, 23.357], [5.764, 10.018, 17.895], [3.195, 8.743, 18.85], [9.227, 2.958, 21.404], [4.578, 8.079, 17.675], [11.059, 9.843, 17.851], [4.027, 8.207, 23.36], [10.643, 8.204, 21.889], [5.394, 4.708, 21.884], [8.257, 4.687, 19.558], [9.14, 2.961, 18.087], [6.623, 4.788, 16.204], [9.963, 4.838, 18.061], [1.255, 6.455, 21.602], [7.831, 5.778, 14.068], [6.265, 6.742, 17.705], [10.905, 8.412, 19.82], [1.255, 2.955, 21.604], [4.938, 1.343, 18.072], [5.64, 5.071, 19.714], [3.184, 1.058, 19.154], [1.587, 8.205, 23.413], [2.732, 9.954, 22.988], [10.643, 4.704, 21.889], [3.9, 8.82, 15.95], [9.276, 8.207, 23.363], [9.277, 1.205, 23.361], [5.836, 8.169, 19.799], [7.038, 9.838, 19.465], [5.395, 1.208, 21.886], [10.098, 1.201, 17.726], [6.506, 9.958, 21.598], [8.815, 8.797, 16.913], [9.227, 6.459, 21.404], [5.987, 1.729, 16.084], [8.382, 8.273, 19.385], [4.38, 8.1, 14.308], [1.771, 3.063, 14.926], [6.17, 2.983, 18.2], [8.395, 0.768, 18.867], [3.658, 6.597, 14.315], [7.878, 9.665, 10.991], [10.112, 4.473, 16.11], [1.291, 2.635, 17.608], [9.932, 8.155, 18.112], [10.046, 1.373, 15.807], [5.525, 3.159, 13.664], [11.0, 6.839, 17.674], [8.673, 6.39, 17.802], [2.785, 2.9, 16.353], [6.402, 3.195, 15.258]]}, "run_times": ["melt and quench of 2 cells with the learned potential PET-MAD, 64 runs (160 atoms): 2,015 to 5,347 s each on 4 vCPUs (AMD EPYC, Intel Xeon).", "r²SCAN relaxation, 128 runs (160 atoms): 120 to 696 s each on 16 vCPUs (AMD EPYC, Intel Xeon).", "HSE06 single point, 4 runs (160 atoms): 704 to 788 s each on 16 vCPUs (AMD EPYC, Intel Xeon)."]}